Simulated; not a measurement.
{"formula": "Mg5Pd", "space_group": "P-62m", "property": "orbital make-up of the electronic states", "method": {"name": "r²SCAN, with Löwdin's projections of the states", "program": "our DFT code", "known_error": "In our tests on 61 crystals, our DFT code and VASP agreed within 0.05 eV on a centre and 1 point on a share nine times in ten, but another choice of orbitals often changes a share by 10 to 60% of itself, and typically moves a centre by 0.1 eV, or by 0.3 for an early metal's d and 0.7 for a metal's p."}, "notes": ["Our DFT code projects the states on free atoms' orbitals, made orthogonal by Löwdin's method, and our own script averages over energy, so counts and shares are approximate.", "A shell's centre is the mean energy of the middle 80% of its filled states, over all its element's atoms, and its marks are the means around their 10% and 90% points. Its count includes its share of the bonds, so a formally empty shell has one too.", "Energies are from the Fermi level, and states are counted down to −12 eV. A shell may have gaps between its marks, so its centre is a mean and needn't be a level. Weight in a distant band can pull a mark far out, and the centre too.", "Densities of states are of both spins, and are converged to about 5%, except beside narrow peaks and in dips. Those at the Fermi level are averaged over about 0.1 eV, so beside a steep edge they take in its tail."], "caution": "Some of these results are doubtful; see the notes after them.", "values": {"filled_shells": {"Pd 4d": {"electrons_per_atom": 9.7, "centre_eV": -2.97, "lower_mark_eV": -3.7, "upper_mark_eV": -2.1}}, "states_at_the_fermi_level_per_eV_per_atom": 0.36, "mean_states_per_eV_per_atom_in_ranges_from_the_fermi_level": {"−1.5 to 0 eV": 0.4, "−0.3 to 0 eV": 0.39, "0 to 0.3 eV": 0.34, "0 to 1.5 eV": 0.27}, "shares_at_the_fermi_level_percent": {"Pd 4d": 5, "the rest": 95}, "states_at_the_fermi_level_per_eV_per_atom_of_its_element": {"Pd 4d": 0.12}}, "structure": {"cell": {"a": 5.287, "c": 4.817}, "sites": [["Mg", "2c", "1/3", "2/3", 0], ["Mg", "3g", 0.3139, 0, 0.5], ["Pd", "1a", 0, 0, 0]], "relaxed_in": "r²SCAN", "starting_structure": "a calculated one from the Materials Project"}, "ground_state": {"method": "r²SCAN", "program": "our DFT code", "energy_above_hull_meV_per_atom": 61, "magnetic_order": "none"}, "notes_on_the_results": {"notes": ["Within 1.5 eV of the Fermi level the density of states, per eV and atom and averaged over about 0.1 eV, is highest (0.42) at −0.50 eV. Within 1.5 eV of the Fermi level it is lowest (0.21) at +0.65 eV.", "The rest of the states lies in shells that aren't named, such as most elements' outer s, or in no orbital, as between the atoms. At the Fermi level it is so large that the named shells are a poor description. Most metals' empty p shells aren't projected on, so their neighbours' counts and shares take in part of that weight.", "The remaining notes are on the crystal's structure and ground state.", "Another structure of this formula, one from Alexandria in space group P4/mmm, lies 23 meV per atom below the crystal."]}, "run_times": {"this_property": ["Our DFT code, r²SCAN single point with density of states (6 atoms, 8×8×8 k-mesh, 14×14×14 k-mesh for the density of states): 40 s on 4 vCPUs (Intel Xeon)."]}}